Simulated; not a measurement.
{"molecule": "Sb(NMe2)2", "what": "The cross section and rate for the ionisation of bis(dimethylamido)antimony by electrons, with its polarisability, in the gas", "formula": "C4H12N2Sb", "ligands": {"NMe2": "dimethylamido"}, "about": "Each species is calculated as one molecule in vacuum, in its lowest form found. Molecules are chosen to fill series, and some have never been made.", "series": ["The ions of M(NMe2)2, in the gas", "The ions of SbX2, in the gas", "The ions of Sb(NMe2)ₙ, in the gas"], "method": {"structure": "The lowest form found of the neutral, a doublet, from starts that the learned potential OrbMol-v2 proposed. It was relaxed in ωB97X-D3(BJ), in PySCF.", "cross_section": "The binary-encounter-Bethe (BEB) model of Kim and Rudd (Phys. Rev. A 50, 3954), a formula with no fitted constant, on the binding and kinetic energies of Hartree–Fock orbitals from PySCF 2.15.1. Those are in def2-TZVP. The level with the largest share (95%) of the orbital that ωB97X-D3(BJ)'s ion lacks is moved to ωB97M-V's vertical ionisation energy, as is any that lies above that, and the others keep Hartree–Fock's energies, which are often too deep. The rates depend strongly on those levels, so they're rougher than the peak. It's the total over all the ions that a collision gives, but leaves out excitation followed by autoionisation. Orbitals of like energies are listed together. Atoms beyond Ne have that basis uncontracted, and SBKJC core potentials, after Huo and Kim (Chem. Phys. Lett. 319, 576). Ionisation from those cores is left out.", "on_G₀W₀'s_levels": "The same sum, on ωB97X-D3(BJ)'s orbitals in that basis, with their binding energies from PySCF's G₀W₀ (density-fitted, by analytic continuation), and with no level moved. Each estimates a band of the photoelectron spectrum, without spin–orbit coupling, though beyond about 20 eV a real band often breaks up into satellites. Levels that DFT puts deeper than 40 eV only keep DFT's energies, and are marked so. A level's make-up is Löwdin's, in the free atoms' orbitals. Each spin has levels of its own, which only roughly stand for the ion's multiplets.", "dipole_and_polarisability": "ωB97M-V without its VV10 term, in PySCF, with all electrons in x2c-TZVPPall and diffuse functions. The polarisability is the electronic part alone, from the dipole in small static fields."}, "checks_against_measurements": ["On 13 measured peak cross sections of main-group molecules (etchants, CO2 and halides of Si, Ga, Ge and Sn), BEB on Hartree–Fock's levels is off by a mean of 1.54 Å² (20.6%), and it misses the limits that were set beforehand (20% in values, 50% in their differences, and 85% of those with the right sign). Its mean signed error is -9.8%, and its largest is 3.71 Å². Its differences between related molecules are 38% off, and 10 of the 11 that are clearly not zero have the right sign. On those 13, BEB on G₀W₀'s levels is off by 22.7%, and misses the limits too. On 7 more (alcohols, oxides of nitrogen and C2H2), which are too few to judge, the two are off by 12.5% and 20.6%, or 16.1% and 19.5% with a rough value for SiMe4.", "The rates, and the cross sections away from the peak, aren't checked.", "On 240 measured photoelectron bands up to 20 eV, of 50 small closed-shell molecules with no metal (matched in order), G₀W₀ is off by a mean of 0.24 eV (1.6%) and at most 1.0 eV, which passes the limit of 3% that was set beforehand. On 58 measured first bands of closed shells, many with heavy atoms, G₀W₀ is off by a mean of 0.15 eV (1.3%) and at most 0.5 eV, which passes the limit of 3% that was set beforehand. Radicals' aren't checked.", "On 16 measured polarisabilities (of hydrides, halides, three metallocenes and OsO4), ωB97M-V is off by a mean of 0.31 Å³ (3.6%), which passes the limit of 6% that was set beforehand, as do its trends. It had no case like this one, so this counts as unchecked."], "vertical_ionisation_energy_eV": {"ωB97M-V": 6.44, "PBE0-D3(BJ)": 6.33, "r²SCAN-D4": 6.24, "B2GP-PLYP-D3(BJ)": 6.21, "CCSD(T)": 6.26}, "Hartree–Fock_orbitals_[binding_eV,kinetic_eV,electrons]": [[7.3, 21.7, 1, "moved to the ionisation energy"], [8.6, 37.9, 1], [9.2, 39.5, 1], [9.6, 37.0, 1], [10.5, 31.5, 1], [10.8, 26.1, 1], [11.4, 29.4, 1], [12.4, 37.2, 2], [13.8, 33.4, 4], [14.5, 27.3, 4], [14.8, 24.4, 1], [15.2, 23.8, 1], [15.9, 34.2, 2], [16.3, 33.0, 2], [16.7, 27.3, 3], [17.0, 26.6, 3], [18.7, 27.0, 1], [19.3, 26.3, 1], [22.3, 38.6, 2], [23.2, 32.9, 2], [25.7, 36.9, 4], [32.2, 46.0, 4], [306.0, 436.0, 8], [422.7, 601.9, 4]], "BEB_cross_section_Å²": {"8 eV": 0.383, "10 eV": 1.03, "12 eV": 2.02, "15 eV": 3.89, "20 eV": 8.08, "30 eV": 14.3, "50 eV": 19.2, "70 eV": 20.1, "100 eV": 19.4, "200 eV": 15.1, "500 eV": 8.76, "1000 eV": 5.28}, "its_peak": {"eV": 70, "Å²": 20.1}, "BEB_rate_coefficient_for_Maxwellian_electrons_m³_per_s": {"kT = 2 eV": {"value": 1.3e-15, "with_the_methods'_highest_and_lowest_ionisation_energies": [1.3e-15, 1.5e-15]}, "kT = 3 eV": {"value": 6.8e-15, "with_the_methods'_highest_and_lowest_ionisation_energies": [6.8e-15, 7.3e-15]}, "kT = 5 eV": {"value": 3.4e-14, "with_the_methods'_highest_and_lowest_ionisation_energies": [3.4e-14, 3.5e-14]}, "kT = 10 eV": {"value": 1.5e-13, "with_the_methods'_highest_and_lowest_ionisation_energies": [1.5e-13, 1.5e-13]}}, "on_G₀W₀'s_levels": {"G₀W₀_levels_[binding_eV,kinetic_eV,electrons,make-up]": [[6.6, 23.6, 1, "68% Sb 5p, 23% N 2p"], [7.8, 41.2, 1, "72% N 2p"], [8.2, 41.9, 1, "71% N 2p"], [8.8, 35.3, 1, "58% N 2p"], [9.4, 31.0, 1, "45% N 2p, 30% Sb 5p"], [10.2, 27.5, 1, "35% Sb 5p, 25% N 2p"], [10.7, 29.7, 1, "31% Sb 5p, 28% N 2p"], [11.6, 38.0, 2, "42% N 2p, 23% C 2p"], [13.0, 33.7, 4, "54% C 2p, 34% H 1s"], [13.7, 28.0, 4, "59% C 2p, 38% H 1s"], [14.1, 24.4, 2, "44% C 2p, 28% H 1s"], [14.8, 34.7, 2, "50% C 2p, 26% N 2p"], [15.1, 33.4, 2, "48% C 2p, 26% N 2p"], [15.4, 27.6, 4, "50% C 2p, 23% H 1s"], [15.7, 27.7, 2, "46% C 2p, 25% N 2p"], [17.3, 28.4, 2, "26% C 2p, 23% N 2p"], [19.9, 39.9, 2, "32% H 1s, 23% C 2s"], [20.4, 32.3, 1, "23% H 1s, 22% C 2s"], [20.5, 30.8, 1, "21% C 2s, 21% H 1s"], [22.8, 38.0, 4, "48% C 2s, 31% H 1s"], [27.3, 46.7, 4, "45% N 2s, 25% C 2s"], [280.0, 435.5, 8, "99% C 1s", "DFT's"], [391.8, 601.4, 4, "100% N 1s", "DFT's"]], "BEB_cross_section_Å²": {"8 eV": 0.339, "10 eV": 1.28, "12 eV": 2.54, "15 eV": 4.91, "20 eV": 9.91, "30 eV": 16.8, "50 eV": 22.0, "70 eV": 22.7, "100 eV": 21.7, "200 eV": 16.8, "500 eV": 9.66, "1000 eV": 5.81}, "its_peak": {"eV": 68, "Å²": 22.8}, "BEB_rate_coefficient_for_Maxwellian_electrons_m³_per_s": {"kT = 2 eV": 1.6e-15, "kT = 3 eV": 8.3e-15, "kT = 5 eV": 4.1e-14, "kT = 10 eV": 1.8e-13}, "agreement": "Its first level, at 6.57 eV, is 2% above ωB97M-V's vertical ionisation energy. Its peak is 13% above that on Hartree–Fock's levels, and its rate at kT = 3 eV is 22% above theirs."}, "in_ωB97M-V": {"dipole_moment_D": 0.2, "mean_polarisability_Å³": 17.7}, "atoms_in_ωB97X-D3(BJ)_Å": "Sb 0.000 0.000 0.000; C 0.417 2.468 1.712; N 0.972 1.198 1.289; C 2.417 1.138 1.348; H 0.817 3.316 1.121; H -0.677 2.458 1.603; H 0.651 2.663 2.776; H 2.777 0.158 0.996; H 2.773 1.266 2.388; H 2.904 1.922 0.733; C -1.782 -0.097 2.451; N -1.729 0.117 1.019; C -2.968 -0.179 0.333; H -2.074 -1.136 2.708; H -2.519 0.582 2.922; H -0.799 0.106 2.901; H -3.780 0.485 0.684; H -2.857 -0.017 -0.752; H -3.306 -1.224 0.490", "run_times": ["ωB97X-D3(BJ) relaxations of a neutral species, with its vibrations, and its single points in four functionals and with spin–orbit coupling, and its ions at that structure, its Hartree–Fock orbitals and its dipole in small fields, in PySCF (19 atoms): 885 s on 8 vCPUs (AMD EPYC).", "ωB97X-D3(BJ) single points of a neutral and its cation, with the neutral's Hartree–Fock orbitals and G0W0 levels, in PySCF (19 atoms): 213 s on 8 vCPUs (Intel Xeon)."]}